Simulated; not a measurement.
{"formula": "SrCrTeO6", "space_group": "P-31c", "property": "magnetocrystalline anisotropy and orbital moments", "method": {"name": "r²SCAN with spin–orbit coupling, in the projected form, by second variation", "program": "dft", "known_error": "Our tests hardly cover such a crystal, and so don't give its error. r²SCAN has no unique form for spins that can tilt. On 60 random magnets with small cells, in the DFT code but with older PAW data and coarser k-meshes, the spin–orbit part in its multicollinear form, which we trust less, differed from the projected form's by a median of 21%, and had the other sign for 6. In the projected form, second variation came within 10% of self-consistent runs for 56 of the 58 of those that had both."}, "notes": ["These values belong to the calculated collinear order, which may well not be the real one, and another order would have others.", "The anisotropy is for 0 K, and includes the dipolar energy. We haven't tested the orbital moments against measurements.", "The remaining notes are on the crystal's structure and ground state.", "r²SCAN can choose the wrong magnetic order, or give one to a crystal that really has none."], "caution": "Some of these results are doubtful; see the notes after them.", "values": {"anisotropy_constant_MJ_per_m3": 0.016, "anisotropy_energy_meV_per_magnetic_atom": 0.012, "easy_axis": "[1 −0.26 −0.98]", "hard_axis": "[0 1 −0.17]", "direction_is_clear_of_the_known_error": false, "orbital_moments_μB": {"spins along [1 −0.26 −0.98]": {"Cr": -0.031}, "spins along [1 0.61 0.15]": {"Cr": -0.031}}}, "structure": {"cell": {"a": 5.118, "c": 10.789}, "sites": [["Sr", "2b", 0, 0, 0], ["Cr", "2c", "1/3", "2/3", 0.25], ["Te", "2d", "2/3", "1/3", 0.25], ["O", "12i", -0.0021, 0.3826, 0.6499]], "relaxed_in": "r²SCAN", "starting_structure": "a calculated one from the Alexandria database"}, "ground_state": {"method": "r²SCAN", "program": "dft", "energy_above_hull_meV_per_atom": 13, "magnetic_order": "antiferromagnetic"}, "notes_on_the_results": {"notes": ["In the calculated order, spins are opposed in 2/3 of the Cr–Cr pairs at 5.12 Å and in half at 6.15 Å. The real crystal's pattern can be another.", "These values may be far off, even in sign, since it is an insulator whose Cr has 2 of one spin's d orbitals, and none of the other's, over 80% full.", "Spin–orbit coupling is added to the collinear state by second variation. In r²SCAN the spin moments within atomic spheres are Cr ±1.63; O ±0.05 and 0.00 μB. Without spin–orbit coupling, and on a rough k-mesh, the gap is about 1.0 eV.", "The easiest direction comes out as [1 −0.26 −0.98]. Spins along [1 0.61 0.15] cost 0.0121 meV per magnetic atom more, and along [0 1 −0.17], the hardest, 0.2153. The barrier between the first two is K = 0.0158 MJ/m³. K is less than semilocal functionals usually miss by in an insulator, so which direction is easier isn't settled. The order has less symmetry than the crystal, and this is for the domain whose spins are reversed by the shortest step along [110] and kept by that along a.", "In meV per magnetic atom, the energy along [1 0.61 0.15] less that along [1 −0.26 −0.98] is made of +0.0097 from spin–orbit coupling in second variation and +0.0024 from the dipolar fields between the atoms (without a sample's shape). Half the change in each element's spin–orbit energy is Sr +0.0007, Cr +0.0158, Te −0.0020, O −0.0047. That splits what two elements cause together equally between them, and would add up to the first part if second order were exact.", "Orbital moments are means over a site's atoms, projected on orthogonalised (Löwdin) atomic orbitals, in second variation, and positive where parallel to the atom's spin.", "The dipolar part is summed over the spin density of the run without spin–orbit coupling. It leaves out each atom's field on itself, taking an atom to be all the points that lie nearest to it. With touching spheres as the atoms, it would be +0.0031 meV per magnetic atom, in place of +0.0024.", "In its projected form, r²SCAN sees the spin density only along the direction that is being tested, so a tilt of the spins away from that direction has no exchange field.", "The finest k-mesh has 384 points, with a smearing of 0.05 eV. The directions are compared by their free energies at that smearing. The PAW data and the cutoff, of 594 eV, are the defaults of the DFT code.", "The remaining notes are on the crystal's structure and ground state.", "In its magnetic order, a distortion strains the crystal by up to 1.8% and shifts atoms by up to 0.07 Å, which is averaged out in the structure that is given.", "Without a U, the gap in r²SCAN of a compound with moments on an open d shell can be several times too narrow."]}, "run_times": {"this_property": ["r²SCAN single point (36 atoms, 48 k-points, spin-polarised): 2.2 min on 8 vCPUs (Intel Xeon).", "NumPy and SciPy, dipolar sum over the spin density: 45 s on 8 vCPUs (Intel Xeon).", "r²SCAN single point with force-theorem magnetic anisotropy, continued from the converged state, 2 runs (36 atoms, 48 k-points, spin-polarised): 6.0 min and 22 min (384-point k-mesh for the non-self-consistent bands) on 8 vCPUs (Intel Xeon).", "Together these used 4.1 vCPU-hours."]}}